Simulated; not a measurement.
{"material": "amorphous Ni₇₃Si₂₇", "nominal_atomic_percent": {"Ni": 73.0, "Si": 27.0}, "how_its_cells_were_made": "The learned potential PET-MAD-S 1.6 cooled 6 melts of about 100 atoms (starting temperature 1600 to 2000 K) at 19 to 180 K/ps, with its pressure corrected to DFT's, to 45% of their starting temperature, and then to 300 K in a few ps. VASP, in r²SCAN at one k-point, with collinear spin from a ferromagnetic start, then relaxed each glass's atoms and volume at 0 K. So fast a quench leaves more disorder than a real glass has, and the composition may really crystallise or unmix.", "cell": "Number 5 of 6. One cell's values scatter about the glass's.", "atoms_in_the_cell": {"Ni": 73, "Si": 27}, "structure": {"method": "A learned potential's quench, relaxed in r²SCAN by VASP.", "cubic_cell_side_angstrom": 10.282, "positions_angstrom": {"Ni": [[2.58, 6.52, 2.27], [3.35, 0.91, 0.44], [7.2, 4.72, 6.73], [9.19, 4.64, 8.4], [0.34, 1.24, 1.4], [0.76, 5.35, 4.52], [4.53, 7.74, 6.64], [8.19, 2.51, 7.38], [7.95, 3.29, 4.62], [6.95, 3.78, 2.4], [2.39, 2.62, 1.94], [6.31, 9.35, 5.69], [3.76, 9.24, 4.91], [1.61, 2.17, 9.79], [2.68, 9.33, 7.74], [5.77, 4.55, 0.47], [6.41, 8.04, 2.05], [2.86, 4.44, 3.66], [0.03, 7.86, 4.97], [9.02, 8.55, 9.18], [7.17, 6.78, 10.17], [5.64, 7.52, 4.28], [4.97, 5.71, 2.79], [8.63, 4.97, 0.58], [4.95, 5.43, 5.71], [1.12, 4.64, 9.46], [4.09, 8.41, 2.46], [3.23, 8.66, 0.27], [9.59, 1.0, 9.16], [7.58, 2.77, 9.76], [0.18, 9.38, 7.4], [8.42, 8.5, 6.37], [8.08, 6.68, 7.99], [6.16, 1.13, 7.68], [9.15, 3.11, 1.9], [1.21, 9.89, 9.86], [6.9, 5.45, 4.32], [1.93, 8.46, 3.57], [8.93, 5.96, 5.66], [5.6, 0.15, 1.32], [4.79, 6.79, 0.57], [10.16, 1.13, 5.96], [7.65, 1.02, 5.53], [5.44, 3.55, 8.18], [4.88, 2.59, 1.74], [5.24, 3.54, 4.09], [0.28, 2.82, 7.79], [8.15, 7.63, 3.82], [2.64, 1.02, 6.0], [6.53, 1.57, 3.4], [3.79, 0.59, 2.87], [5.0, 1.17, 5.16], [1.46, 3.13, 5.49], [1.02, 7.82, 0.94], [7.83, 9.92, 2.46], [3.66, 1.58, 8.2], [9.02, 5.2, 3.17], [6.58, 8.71, 8.07], [3.44, 5.39, 7.89], [3.62, 3.47, 9.88], [8.87, 7.56, 1.38], [1.37, 7.53, 8.77], [3.92, 3.21, 6.21], [10.15, 9.28, 2.72], [7.32, 0.24, 9.81], [0.86, 4.81, 1.74], [5.61, 6.27, 8.24], [4.7, 9.96, 9.17], [2.12, 7.33, 6.24], [9.2, 1.44, 3.56], [2.65, 6.11, 10.22], [1.4, 0.89, 3.76], [0.89, 5.19, 7.05]], "Si": [[3.25, 2.3, 4.14], [7.47, 1.65, 1.42], [8.24, 0.11, 7.59], [6.71, 6.98, 6.19], [10.14, 7.15, 7.17], [6.21, 2.85, 6.06], [7.15, 6.0, 2.08], [4.57, 10.06, 6.9], [9.87, 3.09, 10.1], [8.97, 9.73, 4.58], [7.1, 4.82, 9.0], [0.25, 6.9, 2.89], [6.01, 8.64, 10.26], [5.69, 9.73, 3.55], [3.52, 4.62, 1.46], [3.75, 7.51, 8.73], [9.33, 9.81, 0.68], [0.59, 3.15, 3.36], [2.71, 5.12, 5.8], [9.58, 3.83, 6.02], [3.52, 6.91, 4.32], [1.41, 9.55, 5.49], [5.37, 1.87, 9.86], [9.93, 6.48, 9.84], [1.39, 0.91, 7.94], [2.4, 3.42, 7.9], [1.98, 9.93, 1.81]]}}, "density": {"method": "The volume that VASP's r²SCAN gave after the learned potential's quench.", "known_error": "Against 31 measured amorphous metals it was 3% high on average, and its root-mean-square error in a change was 9%.", "g_per_cm3": 7.7}}